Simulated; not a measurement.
{"formula": "NaNi4(CO3)3(OH)3·3H2O", "space_group": "P6_3", "property": "band gap", "method": {"name": "HSE06, without phonons or spin–orbit coupling", "program": "dft", "known_error": "In our tests on 44 magnetic insulators of 3d metals, HSE06 missed the measured gap, mostly an edge of absorption, by 0.7 eV on average, and was usually too wide."}, "notes": ["HSE06's band edges were sought on its k-mesh, at points where the ground state's bands lie at or near their edges, and where its own levels pointed to a narrower gap. So a place that symmetry doesn't fix is usually taken from those bands, and is only rough.", "Excitations within a partly filled d shell can absorb light far below this gap.", "Coordinates of k are in the reciprocal axes of the conventional cell.", "The remaining notes are on the crystal's structure and ground state.", "r²SCAN+U+rVV10 can choose the wrong magnetic order, or give one to a crystal that really has none."], "values": {"band_gap_eV": 5.39, "gap_type": "direct", "valence_top_at": "near k = (0.33, 0.33, 0.13)", "conduction_bottom_at": "near k = (0.33, 0.33, 0.13)", "least_direct_gap_eV": 5.39, "sizes_of_the_largest_moments_within_atomic_spheres_μB": {"Ni": 1.72}}, "structure": {"cell": {"a": 10.269, "c": 6.051}, "sites": [["Na", "2a", 0, 0, -0.0108], ["Ni", "2b", "1/3", "2/3", 0.2281], ["Ni", "6c", 0.0024, 0.4878, 0.1165], ["H", "6c", 0.0288, 0.2399, 0.2111], ["H", "6c", 0.0825, 0.8044, 0.2358], ["H", "6c", 0.1628, 0.4437, 0.4334], ["C", "6c", 0.2175, 0.7817, 0.8586], ["O", "6c", 0.0859, 0.4216, 0.8578], ["O", "6c", 0.0925, 0.1966, 0.2413], ["O", "6c", 0.139, 0.5187, 0.381], ["O", "6c", 0.1368, 0.7343, 0.6851], ["O", "6c", 0.1823, 0.7019, 0.0369]], "relaxed_in": "r²SCAN+U+rVV10 (U = 2.4 eV on Ni)", "starting_structure": "a calculated one from the Materials Project"}, "ground_state": {"method": "r²SCAN+U+rVV10", "program": "dft", "energy_above_hull_meV_per_atom": 6, "band_gap_eV": 4.11, "magnetic_order": "antiferromagnetic"}, "notes_on_the_results": {"notes": ["The conduction bands are as low at M, to within 0.01 eV."]}, "run_times": {"this_property": ["HSE06 single point with band energies (64 atoms, 12 k-points, bands at 4 k-points, spin-polarised): 95 s on 32 vCPUs (AMD EPYC)."]}}